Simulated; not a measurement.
{"formula": "HfCoNiSn", "space_group": "F-43m", "property": "altermagnetism and spin splitting", "method": {"name": "r²SCAN", "program": "dft", "known_error": "Its classing of a given order agreed with a second analysis for all 137 antiferromagnets in our tests, so it is as sure as the calculated order and structure."}, "notes": ["In the calculated order, spins are opposed in half of the Co–Co pairs at 4.41 Å and in all at 6.24 Å. The real crystal's pattern can be another.", "The values leave out spin–orbit coupling.", "The remaining notes are on the crystal's structure and ground state.", "r²SCAN puts the magnetic metals Cr, Fe and Co too low in energy beside many of their compounds, so one that has been made can seem unstable, most of all where that element is among its competing phases.", "r²SCAN can give a metal moments that are too large, or that the real one lacks, and can choose the wrong order."], "caution": "The crystal's structure or ground state is in some doubt; see the notes after the results.", "values": {"is_altermagnet": false, "largest_spin_moment_within_a_sphere_μB": 1.42}, "structure": {"cell": {"a": 6.244}, "sites": [["Hf", "4a", 0, 0, 0], ["Co", "4c", 0.25, 0.25, 0.25], ["Ni", "4d", 0.75, 0.75, 0.75], ["Sn", "4b", 0.5, 0.5, 0.5]], "relaxed_in": "r²SCAN", "starting_structure": "a calculated one from the Open Quantum Materials Database"}, "ground_state": {"method": "r²SCAN", "program": "dft", "energy_above_hull_meV_per_atom": 131, "magnetic_order": "antiferromagnetic"}, "notes_on_the_results": {"notes": ["It isn't an altermagnet, since a translation takes one spin's atoms to the other's, which makes the two spins' bands the same at every k-point. None of the orders that were searched is one.", "The remaining notes are on the crystal's structure and ground state.", "In its magnetic order, a distortion strains the crystal by up to 0.3% and shifts atoms by up to 0.02 Å, which is averaged out in the structure that is given."]}}